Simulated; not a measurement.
{"formula": "Sc12Ni6Pd", "space_group": "Im-3", "property": "electric field gradients and quadrupole couplings", "method": {"name": "r²SCAN", "program": "our DFT code", "known_error": "In our tests on 74 crystals, none a known magnet or with a U, 83 quadrupole couplings lay typically 10% from the measured ones, but small ones can be far off, and in four salts with nearly degenerate d orbitals Fe's Mössbauer splittings were mostly 1.6 to 3 times too large."}, "notes": ["The gradients are for atoms at rest. Vzz is the tensor's principal value of largest size. A coupling is the size of eQVzz/h, for the isotope's tabulated quadrupole moment Q (Stone, IAEA, INDC(NDS)-0833, 2021).", "The gradient at Ni is less sure than the known error says. In our repeats of gradients over 0.3 × 10²¹ V/m² that passed our other checks, our DFT code's and VASP's sizes differed by over a quarter at 17 of 48 sites of Ni and 12 of 44 of Ir, against 4% of all others.", "The gradients are those of the magnetic state, whose order, uneven filling of the orbitals or slight distortion can give a site a gradient or an asymmetry that the structure's symmetry forbids. Where it makes a site's atoms differ, the largest is given. An NQR line leaves out the hyperfine field of that order, which would split it."], "caution": "Some of these results are doubtful; see the notes after them.", "values": {"sites": {"Sc": {"Vzz_1e21_V_per_m2": -1.47, "asymmetry": 0.62, "Vzz_axis": "at 84° to its shortest bond (to Ni)", "isotope": "45Sc", "quadrupole_coupling_size_MHz": 7.84, "highest_NQR_line_MHz": 1.61}, "Ni": {"Vzz_1e21_V_per_m2": -6.88, "asymmetry": 0.88, "isotope": "61Ni", "quadrupole_coupling_size_MHz": 26.9, "highest_NQR_line_MHz": 15.1}, "Pd": {"Vzz_1e21_V_per_m2": 0.0}}}, "structure": {"cell": {"a": 8.929}, "sites": [["Sc", "24g", 0, 0.1858, 0.2951], ["Ni", "12e", 0.1319, 0, 0.5], ["Pd", "2a", 0, 0, 0]], "relaxed_in": "r²SCAN", "starting_structure": "a calculated one from the Alexandria database"}, "ground_state": {"method": "r²SCAN", "program": "our DFT code", "energy_above_hull_meV_per_atom": 50, "magnetic_order": "ferromagnetic"}, "notes_on_the_results": {"notes": ["At Ni, a coarser mesh of k-points may change the gradient by up to a quarter, or by 0.04 × 10²¹ V/m² where it is small.", "Where the asymmetry is near 1, Vzz's sign and axis say little.", "The remaining notes are on the crystal's structure and ground state.", "DFT often gives a metal weak moments that the real one lacks, so this one's may not be real."]}, "run_times": {"this_property": ["Our DFT code, r²SCAN single point with electric field gradients, 2 runs (19 atoms, spin-polarised): 50 s (256 k-points) and 1.8 min (500 k-points) on 16 vCPUs (Intel Xeon)."]}}